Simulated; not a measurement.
{"formula": "Ti2Pd3", "space_group": "Cmcm", "property": "core-level shift in X-ray photoemission", "of": {"line": "Ti 2p", "reference": "titanium, in space group 194"}, "method": {"name": "r²SCAN without spin–orbit coupling, with a core electron lifted to the Fermi level on one atom in a supercell of 60 atoms, and the valence electrons relaxed (ΔSCF). Our own script subtracts the reference crystal's result", "program": "VASP 6.6.1", "known_error": "In our tests on 43 lines of metals it missed the measured shifts by 0.3 eV on average, and Pd's and Pt's in intermetallics were about 0.6 too high."}, "notes": ["A positive shift is a higher binding energy than the reference's. The initial-state part is from the level's depth in the ground state, and the screening part is positive where the hole is screened less well than in the reference. Satellites, vibrations and surfaces are left out.", "The level's depth is from the crystal's own cell, and the screening part from two runs of the supercell with the same settings, with the hole and without. There the hole's atom is a species of its own, and the others may have softer PAW files.", "The reference was calculated at its measured structure."], "values": {"binding_energy_from_the_fermi_level_eV": 454.52, "binding_energy_shift_eV": 0.72, "initial_state_part_eV": 0.87, "screening_part_eV": -0.15, "counted_from": "the Fermi level", "reference_counted_from": "the Fermi level"}, "structure": {"cell": {"a": 14.291, "b": 4.69, "c": 4.599}, "sites": [["Ti", "8g", 0.1079, 0.2303, 0.25], ["Pd", "4c", 0, 0.7039, 0.25], ["Pd", "8g", 0.1946, 0.719, 0.25]], "relaxed_in": "r²SCAN", "starting_structure": "a measured one from the Crystallography Open Database"}, "ground_state": {"method": "r²SCAN", "program": "our DFT code", "energy_above_hull_meV_per_atom": 0, "magnetic_order": "none"}, "run_times": {"this_property": ["VASP, r²SCAN ground state with its core levels, 2 runs: 37 s (2 atoms, 6,776 k-points) and 5.9 min (10 atoms, 576 k-points) on 16 vCPUs (AMD EPYC).", "VASP, r²SCAN ΔSCF core-level binding energy from a ground state and a core-hole run, 2 runs: 8.3 min (36 atoms, 4×4×4 k-mesh) and 88 min (60 atoms, 36 k-points) on 16 vCPUs (AMD EPYC).", "Together these used 27 vCPU-hours.", "Its runs, timed or not, include those on its reference."]}}